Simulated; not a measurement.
{"formula": "Mg2ZnTe3", "space_group": "Cc", "property": "point defect", "of": {"defect": "Al on Zn's site"}, "method": {"name": "HSE06 supercell at one k-point, with the atoms held where r²SCAN+rVV10 left them after a search in PBEsol, and corrected for its size", "program": "VASP 6.6.1, with our DFT code for the band gap and the permittivities, and pydefect 0.10.1 for the correction", "known_error": "Twenty donors' levels were 0.13 eV from measured ones on average, but the eight deeper than 0.1 eV were 0.3 off and the worst 1.2."}, "notes": ["Charges from +1 to −1 were calculated, in a supercell of 48 atoms whose images lie 11.8 Å apart. There, at one mean-value k-point, away from Γ, VASP relaxed twelve defect structures with PBEsol, and then, with r²SCAN+rVV10, the best at each charge that the defect held. A relaxation stops, often at its first step in the second functional, once it is predicted to gain under 4 meV more in the first or 8 meV in the second, and that gain is counted. One that runs out of steps may have up to 50 meV left. The size correction (after Kumagai and Oba) uses a static permittivity of 8.2.", "Only the nearest neighbours are listed, so longer bonds may be left out.", "The remaining notes are on the crystal's structure and ground state.", "The gap in r²SCAN+rVV10 is typically 20 to 30% too narrow, by our tests.", "With spin–orbit coupling a gap in r²SCAN+rVV10 is usually too narrow, so it needn't be nearer the real one than the gap without."], "caution": "Some of these results are doubtful; see the notes after them.", "structure": {"cell": {"a": 7.737, "b": 13.444, "c": 7.714, "beta": 109.17}, "sites": [["Mg", "4a", 0, 0.0841, 0], ["Mg", "4a", 0.0006, 0.253, 0.5006], ["Zn", "4a", 0.0012, 0.4199, 0.0014], ["Te", "4a", 0.3633, 0.4159, 0.1189], ["Te", "4a", 0.3799, 0.2421, 0.6199], ["Te", "4a", 0.3824, 0.077, 0.1364]], "relaxed_in": "r²SCAN+rVV10", "starting_structure": "a calculated one from the Alexandria database"}, "values": {"host_band_gap_eV": 2.93, "stable_charges": null, "transition_levels": [{"charges": "+1/-1", "above_valence_band_eV": null, "below_conduction_band_eV": null}]}, "ground_state": {"method": "r²SCAN+rVV10", "program": "our DFT code", "energy_above_hull_meV_per_atom": 14, "magnetic_order": "none"}, "notes_on_the_results": {"notes": ["VASP then ran HSE06 on four of the defect's structures and on the perfect cell, with the atoms held. Those are the states that were stable in r²SCAN or might become so, and the hybrid hasn't tested any other charge. The valence-band top is the perfect cell's highest level, moved by r²SCAN's step from its k-point to the true top, and the gap of 2.9 eV is HSE06's by our DFT code. These values leave out spin–orbit coupling, which narrows the ground state's gap by 0.25 eV.", "As the Fermi level rises through the gap, the defect's charge seems to go from +1 to −1. (+1/−1) isn't settled: at a charge of 0, the study in r²SCAN, with self-interaction taken out, traps its electron, and the hybrid binds it less than that study does, and by under 0.6 eV if at all, on a structure from that study. Whatever that state's energy, the charges +1 and −1 cross 2.56 eV above the valence-band top and 0.37 eV below the conduction-band bottom, so the donor level is at least that deep. The charge of −1 may not be stable at all, since the state at a charge of 0 may lie lower.", "Counting from the valence-band top, the study from r²SCAN+rVV10's energies, in the same gap, has (+1/0) at 2.47 eV; (0/−1) at 2.60 eV. That study's energy at a charge of 0 isn't plain r²SCAN's, whose self-interaction tends to spread a carrier. The trapped electron's energy is taken from its orbital, as calculated in the same structure without that carrier. Not all of that study's levels are settled.", "At a charge of +1, it has 4 Te at 2.63 Å, where Zn had 4 Te at 2.65 Å. At a charge of −1, it has 3 Te at 2.78 to 2.84 Å, 2 Mg at 2.93 to 3.07 Å and 1 Zn at 3.31 Å, where Zn had 4 Te at 2.65 Å (of which 1 Te is now 4.27 Å away), and lies 1.8 Å off the site.", "With self-interaction taken out, the study in r²SCAN traps an electron 0.46 eV from the conduction-band bottom, at a charge of 0. Methods can differ by half an eV or more on such a carrier, even on one structure.", "These further numbers aren't settled. A state at a charge of 0 isn't counted, since a carrier is bound less than in r²SCAN with its self-interaction taken out. If it is counted, then by HSE06's own states, at +1, 0 and −1, the metastable (+1/0) lies 0.16 eV below the conduction-band bottom.", "HSE06 often makes so wide a gap too narrow, by a few tenths of an eV or, in the widest, by over 2 eV, so levels may lie further from one edge or both than is given, and one just inside the true gap may be missed."]}, "run_times": {"this_property": ["Our DFT code, r²SCAN single point, 2 runs (12 atoms): 28 s (3×3×3 k-mesh) and 40 s (5×5×5 k-mesh) on 4 vCPUs.", "Our DFT code, r²SCAN single point with band energies, 3 runs (12 atoms): from 17 s (4×4×4 k-mesh, bands at 4 k-points) to 2.6 min (3×3×3 k-mesh, bands at 80 k-points) on 4 vCPUs, summing to 3.2 min.", "Our DFT code, HSE06 single point with band energies (12 atoms, 3×3×3 k-mesh, bands at 3 k-points): 75 s on 16 vCPUs (AMD EPYC).", "Our DFT code, r²SCAN DFPT Γ-point phonons, permittivity and Born charges with their ground state (12 atoms, 36 k-points, further k-points of its own for the field's response): 8.8 min on 4 vCPUs (Intel Xeon Platinum 8259CL).", "pydefect, finite-size charge corrections, 19 runs: 2 to 4 s each on 4 vCPUs (AMD EPYC), summing to 51 s.", "Its runs, timed or not, include those on the perfect crystal, and the semilocal search for the defect's structures."]}}